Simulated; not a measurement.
{"formula": "La3Cu4Ga4", "space_group": "Immm", "property": "orbital make-up of the electronic states", "method": {"name": "r²SCAN, with Löwdin's projections of the states", "program": "our DFT code", "known_error": "In our tests on 61 crystals, our DFT code and VASP agreed within 0.05 eV on a centre and 1 point on a share nine times in ten, but another choice of orbitals often changes a share by 10 to 60% of itself, and typically moves a centre by 0.1 eV, or by 0.3 for an early metal's d and 0.7 for a metal's p."}, "notes": ["Our DFT code projects the states on free atoms' orbitals, made orthogonal by Löwdin's method, and our own script averages over energy, so counts and shares are approximate.", "A shell's centre is the mean energy of the middle 80% of its filled states, over all its element's atoms, and its marks are the means around their 10% and 90% points. Its count includes its share of the bonds, so a formally empty shell has one too.", "Energies are from the Fermi level, and states are counted down to −12 eV, or −17 for La 5d, Ga 4s and Ga 4p. A shell may have gaps between its marks, so its centre is a mean and needn't be a level. Weight in a distant band can pull a mark far out, and the centre too.", "Densities of states are of both spins, and are converged to about 5%, except beside narrow peaks and in dips. Those at the Fermi level are averaged over about 0.1 eV, so beside a steep edge they take in its tail.", "The rest of the states lies in shells that aren't named, such as most elements' outer s, or in no orbital, as between the atoms. Most metals' empty p shells aren't projected on, so their neighbours' counts and shares take in part of that weight.", "The d shell of La is wide enough to take in part of the neighbours' states, so its weight in the filled states and at the Fermi level can be too high.", "The f shell of La is empty in the free atom, so its count is mixed in from other states, and its weight in the filled states and at the Fermi level depends much on the projection."], "caution": "The crystal's structure or ground state is in some doubt; see the notes after the results.", "values": {"filled_shells": {"La 5d": {"electrons_per_atom": 2.1, "centre_eV": -2.14, "lower_mark_eV": -6.1, "upper_mark_eV": -0.2}, "La 4f": {"electrons_per_atom": 0.2, "centre_eV": -1.53, "lower_mark_eV": -4.2, "upper_mark_eV": -0.1}, "Cu 3d": {"electrons_per_atom": 9.7, "centre_eV": -3.23, "lower_mark_eV": -3.8, "upper_mark_eV": -2.5}, "Ga 4s": {"electrons_per_atom": 1.2, "centre_eV": -6.15, "lower_mark_eV": -8.3, "upper_mark_eV": -2.0}, "Ga 4p": {"electrons_per_atom": 2.4, "centre_eV": -2.16, "lower_mark_eV": -5.8, "upper_mark_eV": -0.3}}, "states_at_the_fermi_level_per_eV_per_atom": 0.75, "mean_states_per_eV_per_atom_in_ranges_from_the_fermi_level": {"−1.5 to 0 eV": 0.6, "−0.3 to 0 eV": 0.76, "0 to 0.3 eV": 0.74, "0 to 1.5 eV": 0.53}, "shares_at_the_fermi_level_percent": {"La 5d": 41, "Ga 4p": 38, "Cu 3d": 7, "La 4f": 4, "Ga 4s": 1, "the rest": 9}, "states_at_the_fermi_level_per_eV_per_atom_of_its_element": {"La 5d": 1.12, "La 4f": 0.12, "Cu 3d": 0.14, "Ga 4s": 0.03, "Ga 4p": 0.78}}, "structure": {"cell": {"a": 4.17, "b": 4.248, "c": 25.59}, "sites": [["La", "2a", 0, 0, 0], ["La", "4j", 0.5, 0, 0.3494], ["Cu", "4i", 0, 0, 0.4511], ["Cu", "4j", 0.5, 0, 0.1967], ["Ga", "4i", 0, 0, 0.2502], ["Ga", "4j", 0.5, 0, 0.0994]], "relaxed_in": "r²SCAN", "starting_structure": "a calculated one from the Alexandria database"}, "ground_state": {"method": "r²SCAN", "program": "our DFT code", "energy_above_hull_meV_per_atom": 50, "magnetic_order": "none"}, "notes_on_the_results": {"notes": ["Within 1.5 eV of the Fermi level the density of states, per eV and atom and averaged over about 0.1 eV, is highest (0.76) at −0.10 eV. It stays above half of that from −1.78 to +1.13 eV, which reaches beyond those 1.5 eV. Within 1.5 eV of the Fermi level it is lowest (0.22) at +1.40 eV.", "The remaining notes are on the crystal's structure and ground state.", "Another structure of this formula, one from Alexandria in space group Immm too but with its atoms arranged differently, lies 15 meV per atom below the crystal."]}, "run_times": {"this_property": ["Our DFT code, r²SCAN single point with density of states (11 atoms, 9×9×9 k-mesh, 16×16×16 k-mesh for the density of states): 2.8 min on 16 vCPUs (Intel Xeon)."]}}